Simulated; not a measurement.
{"formula": "TiNi14Si", "space_group": "P4/mmm", "property": "plasma frequency and Fermi velocity", "method": {"name": "r²SCAN", "program": "The DFT code and BoltzTraP2 26.3.1", "known_error": "In our tests on 28 metals, its plasma frequencies missed the measured ones by 13% in the median and were mostly too high, most of all in the magnets Fe and FeSn, at 1.7 and 2.6 times the measured."}, "notes": ["BoltzTraP2 interpolated the bands from 5110 irreducible k-points. The sums over the Fermi surface are at 300 K, without spin–orbit coupling. The plasma frequency is Drude's, unscreened. All electrons are taken to have one mean free path λ, which isn't calculated. Correlations that make electrons heavier are left out.", "These are the figures of the magnetic order that is given, and can change much with that order.", "The remaining notes are on the crystal's structure and ground state.", "r²SCAN can give a metal moments that are too large, or that the real one lacks, and can choose the wrong order."], "structure": {"cell": {"a": 4.953, "c": 6.997}, "sites": [["Ti", "1a", 0, 0, 0], ["Ni", "1b", 0, 0, 0.5], ["Ni", "1d", 0.5, 0.5, 0.5], ["Ni", "2e", 0, 0.5, 0.5], ["Ni", "2f", 0, 0.5, 0], ["Ni", "8r", 0.2533, 0.2533, 0.2523], ["Si", "1c", 0.5, 0.5, 0]], "relaxed_in": "r²SCAN", "starting_structure": "a calculated one from the Alexandria database"}, "values": {"plasma_frequency_eV": 3.22, "rms_fermi_velocity_1e5_m_per_s": 1.83, "resistivity_times_mean_free_path_1e-16_ohm_m2": 12.1, "lowest_plasma_frequency_eV": 2.72, "highest_plasma_frequency_eV": 3.44, "resistivity_times_mean_free_path_along_best_axis_1e-16_ohm_m2": 11.2, "resistivity_times_mean_free_path_along_worst_axis_1e-16_ohm_m2": 14.6, "spin_polarisation_of_current_percent": 39}, "ground_state": {"method": "r²SCAN", "program": "dft", "energy_above_hull_meV_per_atom": 49, "magnetic_order": "ferromagnetic"}, "notes_on_the_results": {"notes": ["The plasma frequency is 3.44 eV in the ab plane and 2.72 along c, with a root mean square of 3.22.", "The resistivity times λ is 11.2 × 10⁻¹⁶ Ω m² in the ab plane and 14.6 along c, with a harmonic mean of 12.1.", "The mean plasma frequency is 2.68 eV for the majority spin and 1.78 eV for the minority spin, which add in squares. In these sums the two spins have 0.17 and 1.10 states per eV and atom, with root-mean-square velocities of 4.18 and 1.09 × 10⁵ m/s. With one relaxation time, the current's spin polarisation is 39%, in favour of the majority spin."]}, "run_times": {"this_property": ["r²SCAN single point with band energies, 42 runs (16 atoms, 1,200 k-points, spin-polarised): from 23 s (bands at 60 k-points) to 2.5 min (bands at 267 k-points) on 16 vCPUs, summing to 45 min.", "BoltzTraP2, band interpolation and Boltzmann transport, 5 runs (16 atoms, 24 bands): from 7 s (60 irreducible k-points) to 42 s (1,869 irreducible k-points) on 4 vCPUs (AMD EPYC), summing to 82 s.", "BoltzTraP2, band interpolation and Boltzmann transport (16 atoms, 24 bands, 5,110 irreducible k-points): 2.4 min on 32 vCPUs (AMD EPYC).", "Together these used 14 vCPU-hours."]}}